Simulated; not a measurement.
{"formula": "KPrGeSe4", "space_group": "P2_1", "property": "effective masses", "method": {"name": "r²SCAN+rVV10 without spin–orbit coupling or phonons, as the bare bands' conductivity masses, averaged over each edge's carriers at 300 K", "program": "Our DFT code and BoltzTraP2 26.3.1", "known_error": "We have no test with 4f electrons in the core, and in our tests against HSE06 with spin–orbit coupling, r²SCAN's mean masses were 8% off for the electrons of 12 semiconductors and 13% off for the holes of nine, which were mostly too light."}, "notes": ["A carrier's mass is the harmonic mean over directions.", "The distance to the next band is the least at one k-point, among the states within 0.1 eV of the edge.", "Real 4f levels, which are left out, can lie within the gap, and then take the place of a band edge.", "Coordinates of k are in the reciprocal axes of the conventional cell.", "The remaining notes are on the crystal's structure and ground state.", "Pr is calculated as trivalent, with its 4f electrons held in the core, so their moment and levels are left out. Its PAW file is pslibrary's, regenerated with an added f projector that was set by agreement with VASP.", "The gap in r²SCAN+rVV10 is usually too narrow, but the 4f levels that are left out, above all Pr's and Tb's, can really lie inside a wide gap, and make the real one narrower still."], "values": {"electron_mass_mₑ": 1.2, "electron_masses_by_direction_mₑ": {"along b": 0.51, "at 5° from a": 1.8, "at 5° from the normal to the ab plane": 20}, "electron_density_of_states_mass_mₑ": 2.9, "effective_density_of_conduction_states_at_300_K_per_cm3": 1.2e+20, "conduction_bottom_at": "zone-boundary point k = (0.5, 0, 0)", "distance_to_the_next_conduction_band_eV": 0.25, "hole_mass_mₑ": 0.72, "hole_masses_by_direction_mₑ": {"along b": 0.27, "at 7° from a": 3.3, "at 7° from the normal to the ab plane": 10}, "hole_density_of_states_mass_mₑ": 1.7, "effective_density_of_valence_states_at_300_K_per_cm3": 5.5e+19, "valence_top_at": "Γ", "distance_to_the_next_valence_band_eV": 0.12}, "structure": {"cell": {"a": 6.867, "b": 7.035, "c": 8.882, "beta": 107.89}, "sites": [["K", "2a", 0.2437, 0, 0.4376], ["Pr", "2a", 0.2695, 0.9951, 0.9459], ["Ge", "2a", 0.2819, 0.5256, 0.1847], ["Se", "2a", 0.0793, 0.5792, 0.921], ["Se", "2a", 0.0833, 0.5301, 0.3539], ["Se", "2a", 0.4687, 0.2681, 0.765], ["Se", "2a", 0.4884, 0.252, 0.2207]], "relaxed_in": "r²SCAN+rVV10", "starting_structure": "a measured one from the Crystallography Open Database"}, "ground_state": {"method": "r²SCAN+rVV10", "program": "our DFT code", "energy_above_hull_meV_per_atom": 0, "magnetic_order_without_4f_moments": "none"}, "run_times": {"this_property": ["Our DFT code, r²SCAN+rVV10 single point with band energies, 6 runs (14 atoms, 24 k-points): from 16 s (bands at 42 k-points) to 49 s (bands at 320 k-points) on 16 vCPUs (AMD EPYC), summing to 3.8 min.", "BoltzTraP2, band interpolation and Boltzmann transport (14 atoms, 6 bands, 717 irreducible k-points): 18 s on 4 vCPUs (AMD EPYC).", "Together these used 62 vCPU-minutes."]}}